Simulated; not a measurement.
{"formula": "K3Bi2PaO9", "space_group": "P-3m1", "property": "Bader charges", "method": {"name": "r²SCAN, with Bader's analysis of the density", "program": "our DFT code", "known_error": "In our tests on over 100 crystals, our DFT code's and VASP's mean charges of an element differed by 0.01 e in the median, and by about 0.3 e at most, in perchlorates, where our DFT code's match a calculation with all the electrons."}, "notes": ["A Bader charge is not an oxidation state: in a salt it's usually smaller, and in an alloy it also counts how the atoms share the space.", "Our own script averages the atoms' charges, and gives any maximum of the density on a bond between two like atoms of a non-metal or metalloid to those atoms.", "The values leave out spin–orbit coupling.", "The remaining notes are on the crystal's structure and ground state.", "Few compounds of Pa have been made, so a missing competing phase is likelier than usual.", "Where empty 5f levels set the gap, that in r²SCAN can be far narrower than a hybrid functional's, and we haven't tested it against measurement."], "structure": {"cell": {"a": 5.976, "c": 7.347}, "sites": [["K", "1a", 0, 0, 0], ["K", "2d", "1/3", "2/3", 0.3242], ["Bi", "2d", "1/3", "2/3", 0.837], ["Pa", "1b", 0, 0, 0.5], ["O", "3e", 0.5, 0, 0], ["O", "6i", 0.1685, 0.8315, 0.6707]], "relaxed_in": "r²SCAN", "starting_structure": "a calculated one from the Alexandria database"}, "values": {"mean_charges_e": {"K": 0.85, "Bi": 2.65, "Pa": 2.97, "O": -1.2}, "mean_basin_volumes_Å3": {"K": 17.7, "Bi": 12.4, "Pa": 15.2, "O": 14.9}}, "ground_state": {"method": "r²SCAN", "program": "our DFT code", "energy_above_hull_meV_per_atom": 24, "magnetic_order": "none"}, "run_times": {"this_property": ["Our DFT code, r²SCAN single point with Bader charges (15 atoms, 240 k-points): 35 s on 4 vCPUs (Intel Xeon)."]}}